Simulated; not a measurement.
{"about": "The threshold displacement energy is the least kinetic energy that one atom of a crystal has to be given for a defect to be left behind. It decides which ions and electrons damage the crystal in plasma etching, ion implantation and electron microscopy, and it depends strongly on the direction of the kick.", "case": "Te, bonded to 3 Sb, in Sb2Te3 (tetradymite structure), kicked in one direction (about 3° off the line of one of its bonds, towards that neighbour, 3° from pointing at a bonded neighbour)", "series": ["Displacing Te, bonded to 3 Sb, in Sb2Te3 (tetradymite structure), as the kick's direction (indexed in hexagonal axes) changes", "Displacing an atom X, bonded to 3 A, in crystals A2X3 of the tetradymite structure, with the kick's direction fixed (about 3° off the line of one of its bonds, towards that neighbour, 3° from pointing at a bonded neighbour), as the crystal changes"], "method": "Born–Oppenheimer molecular dynamics in r²SCAN, in VASP (plane waves to 300 eV, the PAW files Sb, Te, one mean-value k-point, no spin, and Gaussian smearing of 0.1 eV), in a cell of 140 atoms at the lattice constants of r²SCAN+rVV10. One atom of the relaxed crystal is given the kick, and our own velocity Verlet integrator moves the atoms on VASP's forces. Friction on the half of the atoms that lie farthest from the kick stands in for the rest of the crystal. A trajectory ends once every atom is back on a site of its own element, though not necessarily its first one, or once the damage has stopped changing. What is left is then relaxed, and counts as damage if an atom is still out of place and the cell lies over 0.5 eV above the perfect one. The kick is raised in strides of 20%, or more while no atom gets far, and the first stride that leaves damage is halved. Where an atom first went over 1.8 bonds and came back, at under two thirds of the threshold, the kicks 9.5% on either side are tried too. This is the bulk crystal, in which the next layer stops an atom that would leave a monolayer.", "limits": "The nuclei are classical and start at rest, with no thermal or zero-point motion, which would blur the threshold. The electrons stay in their lowest state without spin, so excited states and doping play no part. The cell as a whole is neutral, though a vacancy and an interstitial in it can take opposite charges. Damage counts as lasting if it's still there at the end, however small the barrier to its healing, so much of it may not survive at room temperature. A stronger kick doesn't always leave more damage, and a narrow window of damage can be missed between the kicks that were tried, or below them.", "tests_of_the_method": "The cell's size, the friction and the rules for ending a trajectory were tested without DFT, on 180 thresholds in eight classical models of Si, diamond, SiC, GaN, CdTe, quartz and MgO, against longer runs in cells of about 4,000 atoms with no friction, and with the damage relaxed in both. Of the thresholds for any damage, 60% were the same and 86% within 20%, but 8% differed by over a factor of 1.5, and those for a vacancy and an interstitial did about as well. In the same models a search in steps of 9.5% found a lower window of damage in a tenth of the cases, a median 30% lower. The PAW files' errors at short range are from two free atoms' energy in r²SCAN, in VASP at 400 eV, less that with all electrons, in PySCF. Of 24 relaxed vacancy–interstitial pairs that were drawn at random (in Al2O3, AlN, GaAs, Ge, MgO, Si3N4, SiC, SiGe, SiO2), and run for 0.5 ps at about 250 K, 24 lasted. ", "lab_check": "In crystals of this sort these thresholds haven't been checked against measurements. In oxides, the same method's least thresholds for O came out 60% and 72% under two measured ones.", "crystal_in_r²SCAN": {"name": "Sb2Te3 (tetradymite structure)", "axes_in_which_directions_are_indexed_Å": {"a": [4.286, 0.0, 0.0], "b": [-2.143, 3.712, 0.0], "c": [0.0, 0.0, 31.085]}, "volume_per_atom_Å³": 32.96, "masses_Da": {"Sb": 121.76, "Te": 127.6}, "shortest_distance_between_the_supercell's_images_Å": 17.2, "the_struck_atom's_bonds_Å": {"Sb": [2.99, 3.0, 3.01]}, "note": "The cell, and so its axes and volume, are r²SCAN+rVV10's.", "the_struck_atom's_Bader_charge": -0.34, "mean_Bader_charges": {"Sb": 0.59, "Te": -0.39}}, "direction": {"name": "about 3° off the line of one of its bonds, towards that neighbour, 3° from pointing at a bonded neighbour", "unit_vector": [-0.698, -0.38, 0.607], "atoms_near_its_line": [{"element": "Sb", "ahead_Å": 3.0, "aside_Å": 0.16}]}, "threshold_displacement_energy_in_r²SCAN": {"for_any_lasting_damage": {"eV": 34.2, "between_eV": [32.6, 35.7]}, "for_a_vacancy_and_an_interstitial": {"eV": 34.2, "between_eV": [32.6, 35.7]}, "about": "Each is the middle of the two kicks that it lies between. The second needs an empty site: one that is left over when as many sites as possible are each given an atom of their own, within 0.8 of their shortest bond, or 0.65 for an atom of another element that has a nearer site. The second is usually sought up to three times the first, or 153 eV. The first also counts switched bonds and swapped atoms, if they cost over 0.5 eV. Either counts damage among any of the crystal's elements, and not only the struck one."}, "kicks_tried_in_r²SCAN": [{"kick_eV": 6.91, "outcome": "no damage: the crystal healed", "farthest_move_of_the_struck_atom_Å": 1.05, "most_kinetic_energy_of_another_atom_eV": 4.3, "fs": 374, "steps": 60, "drift_in_energy_as_percent_of_the_kick": -0.5}, {"kick_eV": 11.9, "outcome": "no damage: the crystal healed", "farthest_move_of_the_struck_atom_Å": 1.22, "most_kinetic_energy_of_another_atom_eV": 8.0, "fs": 421, "steps": 78, "drift_in_energy_as_percent_of_the_kick": -0.9}, {"kick_eV": 17.2, "outcome": "no damage: the crystal healed", "farthest_move_of_the_struck_atom_Å": 1.34, "most_kinetic_energy_of_another_atom_eV": 12.3, "fs": 598, "steps": 111, "drift_in_energy_as_percent_of_the_kick": -0.9}, {"kick_eV": 20.6, "outcome": "no damage: the crystal healed", "farthest_move_of_the_struck_atom_Å": 1.41, "most_kinetic_energy_of_another_atom_eV": 15.1, "fs": 593, "steps": 116, "drift_in_energy_as_percent_of_the_kick": -0.7}, {"kick_eV": 24.8, "outcome": "no damage: the crystal healed", "farthest_move_of_the_struck_atom_Å": 1.47, "most_kinetic_energy_of_another_atom_eV": 18.6, "fs": 753, "steps": 144, "drift_in_energy_as_percent_of_the_kick": -1.2}, {"kick_eV": 29.7, "outcome": "no damage: the crystal healed", "farthest_move_of_the_struck_atom_Å": 1.53, "most_kinetic_energy_of_another_atom_eV": 22.7, "fs": 855, "steps": 164, "drift_in_energy_as_percent_of_the_kick": -1.3}, {"kick_eV": 32.6, "outcome": "no damage: the crystal healed", "farthest_move_of_the_struck_atom_Å": 1.56, "most_kinetic_energy_of_another_atom_eV": 25.2, "fs": 778, "steps": 157, "drift_in_energy_as_percent_of_the_kick": -1.1}, {"kick_eV": 35.7, "outcome": "damage (empty sites: 1 Te; atoms between sites or sharing one: 2 Sb and 1 Te; atoms on another element's site: 1 Sb and 1 Te)", "farthest_move_of_the_struck_atom_Å": 1.6, "most_kinetic_energy_of_another_atom_eV": 27.9, "fs": 1775, "steps": 293, "drift_in_energy_as_percent_of_the_kick": -1.1}], "course_of_the_weakest_damaging_kick_in_r²SCAN": {"kick_eV": 35.7, "columns": ["fs", "the struck atom's distance from its site, Å", "its kinetic energy, eV", "the cell's potential energy, eV"], "rows": [[7.45, 0.54, 34.54, 1.13], [10.58, 0.77, 32.54, 3.07], [15.55, 1.1, 24.99, 9.88], [24.78, 1.5, 3.72, 16.88], [34.33, 1.59, 0.37, 7.0], [53.32, 1.57, 0.56, 12.78], [77.41, 1.48, 0.64, 14.59], [116.74, 1.29, 0.53, 8.15], [174.71, 0.84, 0.73, 13.11], [260.64, 0.18, 0.48, 16.68], [394.69, 0.55, 0.2, 15.37], [589.69, 1.15, 0.19, 13.9], [882.19, 0.97, 0.48, 11.75], [1324.69, 1.07, 0.13, 9.62]], "highest_potential_energy": {"eV": 18.92, "as_percent_of_the_kick": 53, "fs": 97.3, "the_struck_atom's_distance_from_its_site_Å": 1.39}, "most_kinetic_energy_of_another_atom": {"element": "Sb", "eV": 27.92, "fs": 34.3}, "closest_approaches_Å": {"Sb–Sb": 2.65, "Sb–Te": 1.76, "Te–Te": 2.04}, "error_of_the_PAW_files_for_two_free_atoms_that_close_as_percent_of_the_kick": {"Sb–Te": -0.1, "Te–Te": 0.1}}, "what_it_leaves_in_r²SCAN": {"kick_eV": 35.7, "the_struck_atom_ends": "on its own site, 1.0 Å from its start", "empty_sites": [{"element": "Te", "from_the_struck_atom's_site_Å": 6.16}], "atoms_out_of_place": 5, "those_atoms": [{"atom": "another Sb (number 70)", "moved_Å": 3.23, "nearest_site": "Te", "from_that_site_Å": 0.38, "from_the_nearest_empty_site_or_its_periodic_image_Å": 6.4, "neighbours_Å": [["Te", 2.9], ["Sb", 2.98], ["Sb", 2.99]]}, {"atom": "another Te (number 132)", "moved_Å": 2.89, "nearest_site": "Sb", "from_that_site_Å": 0.3, "from_the_nearest_empty_site_or_its_periodic_image_Å": 2.89, "neighbours_Å": [["Te", 2.94], ["Te", 2.97], ["Te", 3.14], ["Te", 3.21]]}, {"atom": "another Te (number 68)", "moved_Å": 2.76, "nearest_site": "Sb", "from_that_site_Å": 1.27, "from_the_nearest_empty_site_or_its_periodic_image_Å": 7.17, "neighbours_Å": [["Te", 2.76], ["Sb", 3.11], ["Sb", 3.16], ["Sb", 3.24], ["Te", 3.44]]}, {"atom": "another Sb (number 31)", "moved_Å": 2.64, "nearest_site": "Sb", "from_that_site_Å": 1.96, "from_the_nearest_empty_site_or_its_periodic_image_Å": 4.78, "shares_that_site_with_number": 131, "neighbours_Å": [["Te", 2.82], ["Sb", 2.87], ["Te", 3.02], ["Te", 3.16], ["Te", 3.16], ["Sb", 3.41]]}, {"atom": "another Sb (number 131)", "moved_Å": 0.96, "nearest_site": "Sb", "from_that_site_Å": 0.96, "from_the_nearest_empty_site_or_its_periodic_image_Å": 2.33, "shares_that_site_with_number": 31, "neighbours_Å": [["Te", 2.84], ["Te", 2.86], ["Sb", 2.87]]}], "atoms_that_took_a_like_atom's_site": 1, "stored_as_percent_of_the_kick": 12}, "energies_by_method": {"about": "Single points in VASP, without spin, on the r²SCAN structures from the kick of 35.7 eV, each less the perfect cell's energy in the same method. They show how far the methods agree on the energies behind the threshold, and aren't thresholds themselves.", "potential_energy_of_its_highest_frame": {"r²SCAN": {"eV": 18.92}, "PBEsol": {"eV": 18.18, "percent_over_r²SCAN": -3.9}, "RPBE": {"eV": 18.86, "percent_over_r²SCAN": -0.3}, "HSE06": {"eV": 18.57, "percent_over_r²SCAN": -1.9}, "with_other_settings": {"r²SCAN on four k-points": {"eV": 18.82, "percent_over_r²SCAN": -0.5}}, "the_methods_agree_on_its_sign": true}, "spin": "In r²SCAN, a start from parallel moments on the atoms around the damage finds no lower state with spin."}, "projectiles_from_r²SCAN's_threshold_for_any_damage": {"about": "The least energy with which each could hand a free atom of this element 34.2 eV, in one head-on collision. These aren't a real ion's thresholds: it loses energy on its way in and pushes on several atoms at once, but in a compound can hand on more by way of another element's atom.", "ions_eV": {"H": 1100.0, "He": 290.0, "B": 119.0, "F": 75.8, "Ar": 47.1, "As": 36.7, "Xe": 34.2}, "electron_keV": 1000.0}, "doubts": ["Some of these results are doubtful; see the notes after them."], "structures": {"about": "Lengths are in Å, positions are Cartesian, and atoms are counted from 0.", "primitive_cell": {"symbols": ["Sb", "Sb", "Te", "Te", "Te"], "cell": [[2.1429, 1.2372, 10.3616], [-2.1429, 1.2372, 10.3616], [0.0, -2.4744, 10.3616]], "positions": [[0.0, 0.0, 12.3389], [0.0, 0.0, 18.7458], [0.0, 0.0, 0.0], [0.0, 0.0, 6.6796], [0.0, 0.0, 24.4051]]}, "struck_atom_of_the_primitive_cell": 3, "supercell_in_primitive_vectors": [[-4, 1, 2], [0, 3, -4], [0, -4, 3]], "struck_atom_of_the_supercell": {"number": 3, "starts_at": [-2.148, -13.604, -14.039]}, "supercell_after_the_kick_of_35.7_eV": {"symbols": ["Sb", "Sb", "Te", "Te", "Te", "Sb", "Sb", "Te", "Te", "Te", "Sb", "Sb", "Te", "Te", "Te", "Sb", "Sb", "Te", "Te", "Te", "Sb", "Sb", "Te", "Te", "Te", "Sb", "Sb", "Te", "Te", "Te", "Sb", "Sb", "Te", "Te", "Te", "Sb", "Sb", "Te", "Te", "Te", "Sb", "Sb", "Te", "Te", "Te", "Sb", "Sb", "Te", "Te", "Te", "Sb", "Sb", "Te", "Te", "Te", "Sb", "Sb", "Te", "Te", "Te", "Sb", "Sb", "Te", "Te", "Te", "Sb", "Sb", "Te", "Te", "Te", "Sb", "Sb", "Te", "Te", "Te", "Sb", "Sb", "Te", "Te", "Te", "Sb", "Sb", "Te", "Te", "Te", "Sb", "Sb", "Te", "Te", "Te", "Sb", "Sb", "Te", "Te", "Te", "Sb", "Sb", "Te", "Te", "Te", "Sb", "Sb", "Te", "Te", "Te", "Sb", "Sb", "Te", "Te", "Te", "Sb", "Sb", "Te", "Te", "Te", "Sb", "Sb", "Te", "Te", "Te", "Sb", "Sb", "Te", "Te", "Te", "Sb", "Sb", "Te", "Te", "Te", "Sb", "Sb", "Te", "Te", "Te", "Sb", "Sb", "Te", "Te", "Te"], "cell": [[-10.7144, -8.6604, -10.3616], [-6.4286, 13.6091, -10.3616], [8.5715, -12.3719, -10.3616]], "positions": [[-2.18, -13.51, -8.19], [-2.13, -13.57, -1.91], [-2.14, -13.6, -20.72], [-1.99, -14.0, -14.92], [-2.06, -13.6, 3.64], [-4.24, -9.84, -8.33], [-4.26, -9.94, -1.95], [-4.29, -9.9, -20.71], [-4.35, -9.8, -14.15], [-4.37, -9.88, 3.69], [-6.4, -6.24, -8.43], [-6.34, -6.17, -1.91], [-6.43, -6.12, -20.76], [-6.43, -6.15, -14.03], [-6.46, -6.19, 3.67], [-6.47, -8.68, 1.93], [-6.44, -8.72, 8.3], [-6.41, -8.69, -10.38], [-6.41, -8.62, -3.65], [-6.44, -8.58, 14.09], [-8.51, -2.48, -8.44], [-8.65, -2.3, -2.51], [-8.53, -2.31, -20.85], [-8.57, -2.46, -14.02], [-8.45, -2.52, 3.82], [-8.49, -4.88, 2.05], [-8.56, -4.87, 8.44], [-8.56, -4.95, -10.41], [-8.45, -5.03, -3.76], [-8.55, -4.97, 14.0], [-10.71, 1.23, -8.47], [-12.4, -0.69, -2.64], [-10.74, 1.25, -20.32], [-10.74, 1.23, -14.02], [-10.73, 1.31, 3.84], [-2.16, -6.29, -8.45], [-2.13, -6.25, -1.95], [-2.13, -6.2, -20.7], [-2.15, -6.14, -14.07], [-2.18, -6.16, 3.72], [-2.1, -8.7, 2.28], [-2.1, -8.6, 8.32], [-2.17, -8.73, -10.25], [-2.16, -8.66, -3.7], [-2.17, -8.53, 14.11], [-4.25, -2.49, -8.38], [-4.22, -2.46, -1.93], [-4.32, -2.42, -20.7], [-4.26, -2.42, -14.02], [-4.14, -2.54, 3.76], [-4.31, -4.99, 1.9], [-4.3, -4.94, 8.39], [-4.28, -4.94, -10.35], [-4.2, -4.96, -3.64], [-4.29, -4.92, 14.03], [-6.39, 1.4, -8.16], [-6.47, 1.3, -2.43], [-6.37, 1.19, -20.2], [-6.43, 1.23, -14.05], [-6.37, 1.25, 3.76], [-6.25, -1.34, 2.2], [-6.43, -1.21, 8.41], [-6.41, -1.19, -10.39], [-6.27, -1.24, -3.91], [-6.35, -1.18, 14.02], [-8.59, 2.51, 2.08], [-8.57, 2.46, 8.34], [-8.55, 2.5, -10.38], [-9.6, 0.6, -1.93], [-10.39, 1.49, 16.45], [-0.02, -9.87, 4.06], [2.16, -8.68, 8.49], [2.08, -8.72, -10.36], [2.1, -8.66, -3.75], [2.13, -8.68, 14.03], [-0.04, -2.46, -8.34], [0.07, -2.5, -1.86], [0.0, -2.49, -20.73], [0.01, -2.4, -13.98], [0.0, -2.5, 3.66], [0.05, -4.98, 1.99], [0.0, -4.9, 8.41], [-0.02, -5.01, -10.41], [0.11, -5.04, -3.56], [-0.03, -4.94, 14.03], [-2.13, 1.29, -8.5], [-2.12, 1.17, -1.96], [-2.19, 1.23, -20.73], [-2.13, 1.3, -14.04], [-2.12, 1.25, 3.64], [-2.15, -1.24, 1.91], [-2.09, -1.16, 8.47], [-2.13, -1.2, -10.37], [-2.08, -1.3, -3.65], [-2.16, -1.2, 13.98], [-4.31, 2.46, 1.97], [-4.34, 2.43, 8.29], [-4.26, 2.55, -10.41], [-4.15, 2.5, -3.74], [-4.24, 2.54, 14.01], [-6.49, 6.12, 1.97], [-6.46, 6.13, 8.44], [-6.38, 6.15, -10.34], [-6.44, 6.27, -3.62], [-6.52, 6.11, 14.13], [6.48, -8.56, 2.13], [6.45, -8.67, 8.35], [6.42, -8.69, -10.38], [6.44, -8.54, -3.63], [6.47, -8.85, 13.9], [4.35, -4.93, 2.2], [4.26, -4.98, 8.38], [4.27, -4.97, -10.34], [4.16, -4.84, -3.86], [4.28, -4.94, 13.99], [2.14, -1.3, 1.97], [2.16, -1.18, 8.36], [2.14, -1.18, -10.36], [2.04, -1.18, -3.74], [2.08, -1.2, 14.0], [0.02, 2.38, 1.92], [0.12, 2.53, 8.32], [0.02, 2.6, -10.39], [-0.01, 2.47, -3.69], [-0.06, 2.54, 14.03], [-0.04, 0.03, 12.24], [0.05, 0.06, 18.74], [0.02, -0.08, -0.05], [0.02, 0.04, 6.69], [0.01, -0.05, 24.35], [-2.17, 6.14, 1.94], [-2.48, 5.53, 9.01], [-4.06, 5.12, -8.49], [-2.21, 6.17, -3.64], [-2.21, 6.17, 14.31], [-4.33, 9.91, 2.01], [-4.37, 10.04, 8.1], [-4.24, 9.84, -10.34], [-4.32, 9.89, -3.68], [-4.33, 9.85, 14.11]]}}, "notes_on_the_results": {"doubts": ["At 35.7 eV the interstitial went so far that it ends nearer a periodic image of its vacancy than the vacancy itself."]}, "run_times": ["r²SCAN+rVV10 relaxation of the crystal's own cell in VASP (5 atoms): 5,179 s on 16 vCPUs (AMD EPYC).", "r²SCAN relaxation in VASP (140 atoms): 598 s on 32 vCPUs (AMD EPYC).", "a leg of a r²SCAN trajectory in VASP, 19 runs (140 atoms): 557 to 3,781 s each on 32 vCPUs (AMD EPYC, Intel Xeon).", "r²SCAN relaxation after a trajectory, in VASP (140 atoms): 1,224 s on 32 vCPUs (AMD EPYC).", "single points in VASP (r²SCAN, PBEsol, RPBE), 3 runs (140 atoms): 188 to 336 s each on 32 vCPUs (AMD EPYC, Intel Xeon).", "single point in VASP (r²SCAN), 4 runs (140 atoms): 505 to 826 s each on 32 vCPUs (AMD EPYC).", "single points in VASP (r²SCAN, HSE06), 3 runs (140 atoms): 4,212 to 4,995 s each on 32 vCPUs (AMD EPYC, Intel Xeon).", "r²SCAN single point in VASP, with Bader's charges by critic2 (140 atoms): 302 s on 32 vCPUs (Intel Xeon)."]}